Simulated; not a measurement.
{"formula": "Na6PbO5", "space_group": "I4mm", "property": "band gap", "method": {"name": "HSE06, without phonons or spin–orbit coupling, but for the values that name the coupling", "program": "dft", "known_error": "In our tests on 150 semiconductors to which it gave 1 to 4 eV, HSE06 missed the measured gap by 0.3 eV on average, and was up to about 1 eV too narrow in ionic ones."}, "notes": ["The change that spin–orbit coupling makes to the gap is from HSE06 made self-consistent with it.", "Coordinates of k are in the reciprocal axes of the conventional cell."], "structure": {"cell": {"a": 7.71, "c": 5.522}, "sites": [["Na", "4b", 0, 0.5, 0], ["Na", "8c", 0.1986, 0.1986, 0.098], ["Pb", "2a", 0, 0, 0.6578], ["O", "2a", 0, 0, 0.2748], ["O", "8d", 0.2725, 0, 0.7603]], "relaxed_in": "r²SCAN", "starting_structure": "a calculated one from the Materials Project"}, "values": {"band_gap_eV": 2.62, "gap_type": "indirect", "valence_top_at": "zone-boundary point k = (0.5, 0.5, 0)", "conduction_bottom_at": "Γ", "least_direct_gap_eV": 2.74, "least_direct_gap_at": "Γ", "band_gap_with_spin_orbit_eV": 2.62, "least_direct_gap_with_spin_orbit_eV": 2.77}, "ground_state": {"method": "r²SCAN", "program": "dft", "energy_above_hull_meV_per_atom": 0, "band_gap_eV": 1.76, "band_gap_with_spin_orbit_eV": 1.78, "magnetic_order": "none"}, "run_times": {"this_property": ["HSE06 single point (12 atoms, 4×4×4 k-mesh): 15 s on 16 vCPUs (AMD EPYC).", "HSE06 single point with band energies (12 atoms, 3×3×3 k-mesh, bands at 1 k-point): 15 s on 16 vCPUs (AMD EPYC).", "HSE06+SOC single point with band energies (12 atoms, 3×3×3 k-mesh, bands at 1 k-point): 1.7 min on 16 vCPUs (AMD EPYC).", "Together these used 35 vCPU-minutes."]}}